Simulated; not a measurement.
{"formula": "Ba3Ag2Al9", "space_group": "Immm", "property": "relaxed structure and formation energy", "method": {"name": "r²SCAN", "program": "dft", "known_error": "On alloys and other crystals with few anions or none in our tests, it missed measured formation enthalpies by 0.05 eV per atom and volumes by 1.5% on average. Its competing phases and elements may have used any of our builds. Put on one zero, their energies agreed within 0.13 meV per atom in nine of ten, but about one magnetic run in fifty ended in another state."}, "notes": ["A learned potential took the relaxation's first steps, and DFT finished it. No distortion of lower symmetry was looked for, except any that an order of spins or orbitals brings, so the crystal may be unstable against one.", "The hull is built from a list of measured and predicted phases of these elements, in the same method. Most of those were relaxed by a learned potential and then loosely by DFT, which in a few left the potential's cell as it was.", "In our tests the cohesive energies of 22 transition metals missed by 0.4 eV per atom on average, and a compound carries its elements' errors in proportion.", "The states at the Fermi level are averaged over about 0.1 eV.", "A label such as Ba1 counts that element's sites, in the structure's order.", "The formation energy is relative to bcc Ba, fcc Ag and fcc Al.", "Our list of phases has no other structure of this formula, so none was compared."], "structure": {"cell": {"a": 4.687, "b": 10.299, "c": 13.661}, "sites": [["Ba", "2a", 0, 0, 0], ["Ba", "4i", 0, 0, 0.3019], ["Ag", "4h", 0, 0.2041, 0.5], ["Al", "2d", 0.5, 0, 0.5], ["Al", "8l", 0, 0.2792, 0.1383], ["Al", "8l", 0, 0.3585, 0.3384]], "relaxed_in": "r²SCAN", "before_relaxation": {"source": "a calculated one from the Alexandria database", "space_group": "Immm", "cell": {"a": 4.713, "b": 10.274, "c": 13.753}, "sites": [["Ba", "2a", 0, 0, 0], ["Ba", "4i", 0, 0, 0.3022], ["Ag", "4h", 0, 0.2042, 0.5], ["Al", "2d", 0.5, 0, 0.5], ["Al", "8l", 0, 0.2785, 0.1402], ["Al", "8l", 0, 0.3601, 0.3381]]}}, "values": {"formation_energy_eV_per_atom": -0.177, "energy_above_hull_meV_per_atom": 116, "cohesive_energy_eV_per_atom": 3.33, "band_gap_eV": 0.0, "states_at_fermi_level_per_eV_per_atom": 0.29, "unenhanced_sommerfeld_coefficient_mJ_per_K2_per_mol_of_atoms": 0.67, "density_g_per_cm3": 4.38, "volume_Å3_per_atom": 23.55, "magnetic_order": "none", "dimensions_of_bonding": 3, "is_polar": false, "nearest_neighbours_Å": {"Ag–Al": 2.72, "Al–Al": 2.76, "Ba–Al": 3.36}, "neighbours": {"Ba1": "12 Al (4 at 3.44 and 8 at 3.53 Å), 4 Ag at 3.84 Å and 2 Ba at 4.12 Å", "Ba2": "14 Al at 3.36 to 3.73 Å, 2 Ag at 3.43 Å and 1 Ba at 4.12 Å", "Ag": "8 Al (2 at 2.72, 4 at 3.02 and 2 at 3.15 Å) and 4 Ba (2 at 3.43 and 2 at 3.84 Å)", "Al1": "4 Al at 2.96 Å, 4 Ag at 3.15 Å and 4 Ba at 3.58 Å [cuboctahedron]", "Al2": "4 Al (2 at 2.76, 1 at 2.85 and 1 at 2.96 Å), 2 Ag at 3.02 Å and 4 Ba (2 at 3.37, 1 at 3.44 and 1 at 3.64 Å)", "Al3": "1 Ag at 2.72 Å, 4 Al (2 at 2.76, 1 at 2.85 and 1 at 2.91 Å) and 5 Ba (2 at 3.36, 2 at 3.53 and 1 at 3.73 Å)"}, "lowest_mixture_of_other_formulas": [{"formula": "BaAl4", "space_group": "I4/mmm", "share_of_atoms": 0.479, "formation_energy_eV_per_atom": -0.28, "structure_is_from": "the Materials Project"}, {"formula": "Ba2Ag5Al5", "space_group": "Amm2", "share_of_atoms": 0.343, "formation_energy_eV_per_atom": -0.306, "structure_is_from": "the Materials Project"}, {"formula": "Ba21Al40", "space_group": "P31m", "share_of_atoms": 0.178, "formation_energy_eV_per_atom": -0.298, "structure_is_from": "the Materials Project"}], "energy_above_that_mixture_meV_per_atom": 116}, "notes_on_the_results": {"notes": ["No moments survive from a start with parallel spins."]}, "run_times": {"relaxation_and_ground_state": ["The learned potential PET-MAD, first guess at the structure, which DFT may not use (14 atoms): 13 s on 4 vCPUs (AMD EPYC).", "r²SCAN single point, 3 runs (14 atoms): from 19 s (96 k-points, light settings) to 41 s (96 k-points, spin-polarised, light settings) on 4 vCPUs (Intel Xeon), summing to 91 s.", "r²SCAN single point (14 atoms, 288 k-points): 12 s on 16 vCPUs (Intel Xeon).", "r²SCAN relaxation (14 atoms, 135 k-points, 7 steps): 25 s on 16 vCPUs (Intel Xeon).", "r²SCAN single point with band energies (14 atoms, 135 k-points, bands at 148 k-points): 44 s on 16 vCPUs (Intel Xeon).", "Together these used 29 vCPU-minutes."]}}